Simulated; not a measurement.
{"formula": "AgNbO3", "space_group": "Pbcm", "property": "relaxed structure and ground state", "method": {"name": "r²SCAN", "program": "VASP 6.6.1", "in_general": "The crystal is relaxed with density functional theory in VASP, a plane-wave PAW code, using r²SCAN, a meta-GGA functional, with spin. DFT starts from a learned potential's guess (PET-MAD or PET-OMat) where that lies near the starting structure, and from the starting structure too where the guess goes far. A few collinear magnetic orders are tried wherever a moment survives, and the relaxation keeps the starting symmetry unless such an order lowers it. All this is at 0 K, for perfectly ordered crystals, without zero-point energy, spin–orbit coupling, a Hubbard U or long-range dispersion forces. VASP gives the energies, forces and stresses, and our own optimiser moves the atoms and the cell, with the stress corrected for the finite cutoff."}, "values": {"volume_Å3_per_atom": 12.25, "density_g_per_cm3": 6.75, "formation_energy_eV_per_atom": -2.089, "cohesive_energy_eV_per_atom": 5.63, "band_gap_eV": 2.07, "least_direct_gap_eV": 2.1, "magnetic_order": "none"}, "structure": {"cell": {"a": 5.576, "b": 5.635, "c": 15.591}, "sites": [["Ag", "4c", 0.24, 0.25, 0], ["Ag", "4d", 0.2364, 0.2199, 0.25], ["Nb", "8e", 0.2568, 0.7188, 0.125], ["O", "4c", 0.8075, 0.25, 0], ["O", "4d", 0.305, 0.7714, 0.25], ["O", "8e", 0.0422, 0.0343, 0.6396], ["O", "8e", 0.4601, 0.0424, 0.1104]], "relaxed_in": "r²SCAN", "starting_structure": "a measured one from the Crystallography Open Database", "before_relaxation": {"space_group": "Pbcm", "cell": {"a": 5.546, "b": 5.603, "c": 15.636}, "sites": [["Ag", "4c", 0.2445, 0.25, 0], ["Ag", "4d", 0.2423, 0.2274, 0.25], ["Nb", "8e", 0.2548, 0.7234, 0.125], ["O", "4c", 0.8043, 0.25, 0], ["O", "4d", 0.3022, 0.7664, 0.25], ["O", "8e", 0.0334, 0.0273, 0.6387], ["O", "8e", 0.4662, 0.0364, 0.1113]]}}, "measured": ["Measured at 292 K: a = 5.546 Å, b = 5.603 Å and c = 15.636 Å (Fábry et al., Acta Crystallographica C, 2000; COD 1100916). The relaxed volume is 0.8% larger. In the measured cell, the relaxed fractional coordinates put every atom within 0.07 Å of its measured place."], "notes_on_the_results": {"notes": ["Relaxed AgNbO₃: space group Pbcm, 40 atoms in the primitive cell, 12.25 Å³ per atom, 6.75 g/cm³", "Neighbours: Ag1 has 9 O (3 at 2.41 to 2.42 and 6 at 2.73 to 2.91 Å) [3 more O at 3.13 to 3.16 Å]. Ag2 has 8 O at 2.46 to 2.73 Å [1 more O at 3.03 Å]. Nb has 6 O at 1.88 to 2.18 Å [NbO₆ octahedron, uneven bonds, angles 83 to 99°]. O1 has 2 Nb at 1.99 Å (159° apart) and 3 Ag (1 at 2.41 and 2 at 2.83 Å). O2 has 2 Nb at 1.99 Å (157° apart) and 2 Ag at 2.56 and 2.57 Å. O3 and O4 have 2 Nb (1 at 1.88 and 1 at 2.16 to 2.18 Å) (151 to 164° apart) and 3 Ag at 2.42 to 2.91 Å. The shortest Ag–Nb distance is 3.28 Å, Ag–Ag 3.86 Å and Nb–Nb 3.90 Å.", "Formation energy: −2.089 eV per atom, from fcc Ag (space group Fm-3m), bcc Nb (space group Im-3m) and O₂ molecules.", "Magnetism: no moments survive from a start with parallel spins.", "Band gap (r²SCAN): 2.07 eV, indirect, from a point near k = (0.45, 0.15, 0) to a point near k = (0.5, 0.48, 0). The least direct gap is 2.10 eV, at a point near k = (0.5, 0.47, 0). Here k is in the reciprocal axes of the conventional cell."]}, "run_times": {"this_calculation": ["The learned potential PET-MAD, first guess at the structure, which DFT may not use (40 atoms): 9 s on 4 vCPUs (AMD EPYC).", "VASP, r²SCAN single point (40 atoms, 12 k-points, spin-polarised, light settings): 2.9 h on 4 vCPUs (AMD EPYC).", "VASP, r²SCAN single point (40 atoms, 50 k-points): 21 min on 16 vCPUs (AMD EPYC).", "The learned potential PET-OMat, finite-difference Hessian to precondition DFT's relaxation (40 atoms): 12 s on 4 vCPUs (AMD EPYC).", "VASP, r²SCAN relaxation (40 atoms, 12 k-points, 4 steps): 30 min on 16 vCPUs (AMD EPYC).", "VASP, r²SCAN single point with band energies (40 atoms, 18 k-points, bands at 119 k-points): 2.4 h on 16 vCPUs (AMD EPYC).", "Together these used 64 vCPU-hours."]}}